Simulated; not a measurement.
{"formula": "LaPd6Au6", "space_group": "Immm", "property": "relaxed structure and formation energy", "method": {"name": "r²SCAN", "program": "dft", "known_error": "On alloys and other crystals with few anions or none in our tests, it missed measured formation enthalpies by 0.05 eV per atom and volumes by 1.5% on average. Its competing phases and elements may have used any of our builds. Put on one zero, their energies agreed within 0.13 meV per atom in nine of ten, but about one magnetic run in fifty ended in another state."}, "notes": ["A learned potential took the relaxation's first steps, and DFT finished it. No distortion of lower symmetry was looked for, except any that an order of spins or orbitals brings, so the crystal may be unstable against one.", "The values with spin–orbit coupling rest on a further run, with no atom moved. All the others leave it out.", "The hull is built from a list of measured and predicted phases of these elements, in the same method. Most of those were relaxed by a learned potential and then loosely by DFT, which in a few left the potential's cell as it was.", "In our tests the cohesive energies of 22 transition metals missed by 0.4 eV per atom on average, and a compound carries its elements' errors in proportion.", "The states at the Fermi level are averaged over about 0.1 eV.", "A label such as Pd1 counts that element's sites, in the structure's order.", "The formation energy is relative to double hcp La, fcc Pd (ferromagnetic in r²SCAN, unlike the real metal; the moments lower that metal by about 10 meV per Pd atom) and fcc Au.", "Our list of phases has no other structure of this formula, so none was compared."], "values": {"formation_energy_eV_per_atom": -0.336, "energy_above_hull_meV_per_atom": 38, "cohesive_energy_eV_per_atom": 4.11, "band_gap_eV": 0.0, "states_at_fermi_level_per_eV_per_atom": 0.44, "unenhanced_sommerfeld_coefficient_mJ_per_K2_per_mol_of_atoms": 1.04, "density_g_per_cm3": 14.02, "volume_Å3_per_atom": 17.85, "magnetic_order": "none", "formation_energy_with_spin_orbit_eV_per_atom": -0.336, "band_gap_with_spin_orbit_eV": 0.0, "states_at_fermi_level_with_spin_orbit_per_eV_per_atom": 0.46, "dimensions_of_bonding": 3, "is_polar": false, "nearest_neighbours_Å": {"Pd–Pd": 2.7, "Pd–Au": 2.71, "La–Au": 3.12}, "neighbours": {"La": "8 Au (2 at 3.12, 2 at 3.23 and 4 at 3.30 Å) and 12 Pd (4 at 3.44 and 8 at 3.54 Å)", "Pd1": "4 Pd at 2.70 Å, 6 Au (2 at 2.82, 2 at 2.86 and 2 at 2.90 Å) and 2 La at 3.44 Å [distorted icosahedron]", "Pd2": "4 Pd (2 at 2.70 and 2 at 2.72 Å), 6 Au (2 at 2.71, 2 at 2.81 and 2 at 2.82 Å) and 2 La at 3.54 Å [icosahedron]", "Au1": "6 Pd (4 at 2.81 and 2 at 2.90 Å), 7 Au (1 at 2.96, 2 at 3.14 and 4 at 3.40 Å) and 1 La at 3.12 Å", "Au2": "6 Pd (4 at 2.82 and 2 at 2.86 Å), 7 Au (1 at 2.84, 2 at 3.04 and 4 at 3.40 Å) and 1 La at 3.23 Å", "Au3": "6 Pd (4 at 2.71 and 2 at 2.82 Å), 4 Au (2 at 3.04 and 2 at 3.14 Å) and 2 La at 3.30 Å"}, "lowest_mixture_of_other_formulas": [{"formula": "PdAu", "space_group": "I4_1/amd", "share_of_atoms": 0.538, "formation_energy_eV_per_atom": -0.111, "structure_is_from": "our own calculations"}, {"formula": "LaPd2Au3", "space_group": "Imm2", "share_of_atoms": 0.308, "formation_energy_eV_per_atom": -0.694, "structure_is_by_analogy": true}, {"formula": "La2Pd7Au3", "space_group": "Pmm2", "share_of_atoms": 0.154, "formation_energy_eV_per_atom": -0.656, "structure_is_from": "our own calculations"}], "energy_above_that_mixture_meV_per_atom": 38}, "structure": {"cell": {"a": 5.437, "b": 9.188, "c": 9.292}, "sites": [["La", "2a", 0, 0, 0], ["Pd", "4h", 0, 0.27, 0.5], ["Pd", "8k", 0.25, 0.25, 0.25], ["Au", "4g", 0, 0.3392, 0], ["Au", "4i", 0, 0, 0.3471], ["Au", "4j", 0.5, 0, 0.2014]], "relaxed_in": "r²SCAN", "before_relaxation": {"source": "a calculated one from the Alexandria database", "space_group": "Immm", "cell": {"a": 5.498, "b": 9.274, "c": 9.35}, "sites": [["La", "2a", 0, 0, 0], ["Pd", "4h", 0, 0.271, 0.5], ["Pd", "8k", 0.25, 0.25, 0.25], ["Au", "4g", 0, 0.3401, 0], ["Au", "4i", 0, 0, 0.3468], ["Au", "4j", 0.5, 0, 0.2011]]}}, "notes_on_the_results": {"notes": ["The relaxed crystal is itself among the listed phases, one from Alexandria.", "No lower state came from starting with parallel spins."]}, "run_times": {"relaxation_and_ground_state": ["The learned potential PET-MAD, first guess at the structure, which DFT may not use (13 atoms): 12 s on 4 vCPUs (AMD EPYC).", "r²SCAN single point, 4 runs (13 atoms): from 16 s (160 k-points, light settings) to 32 s (160 k-points, spin-polarised, light settings) on 4 vCPUs, summing to 87 s.", "r²SCAN single point (13 atoms, 384 k-points): 11 s on 16 vCPUs (AMD EPYC).", "r²SCAN relaxation (13 atoms, 160 k-points, 6 steps): 17 s on 16 vCPUs (AMD EPYC).", "r²SCAN single point with band energies (13 atoms, 180 k-points, bands at 145 k-points): 17 s on 16 vCPUs (AMD EPYC).", "r²SCAN single point with density of states (13 atoms, 144 k-points, 1,152-point k-mesh for the density of states): 24 s on 16 vCPUs (Intel Xeon).", "r²SCAN+SOC single point with density of states (13 atoms, 144 k-points, 1,152-point k-mesh for the density of states): 60 s on 16 vCPUs (AMD EPYC).", "Together these used 41 vCPU-minutes."]}}